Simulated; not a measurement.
{"formula": "C4H12N12Na2O6", "space_group": "C2/m", "property": "effective masses", "method": {"name": "r²SCAN+rVV10 without spin–orbit coupling or phonons, as the bare bands' conductivity masses, averaged over each edge's carriers at 300 K", "program": "The DFT code and BoltzTraP2 26.3.1"}, "notes": ["A carrier's mass is the harmonic mean over directions.", "The distance to the next band is the least at one k-point, among the states within 0.1 eV of the edge.", "A density-of-states mass gives the effective density of states at 300 K, and can lie under the conductivity mass where a band isn't parabolic.", "Values are capped at 50 mₑ. A heavier mass is only rough, and the interpolation's noise can make it far too light.", "Coordinates of k are in the reciprocal axes of the conventional cell.", "The remaining notes are on the crystal's structure and ground state.", "The gap in r²SCAN+rVV10 is typically 20 to 30% too narrow, by our tests."], "caution": "Some of these results are doubtful; see the notes after them.", "values": {"electron_mass_mₑ": "over 50", "electron_masses_by_direction_mₑ": {"along b": "over 50", "at 3° from a": "over 50", "at 3° from the normal to the ab plane": "over 50"}, "electron_density_of_states_mass_mₑ": 24, "effective_density_of_conduction_states_at_300_K_per_cm3": 2.9e+21, "conduction_bottom_at": "zone-boundary point k = (0, 1, 0.5)", "distance_to_the_next_conduction_band_eV": 0.7, "hole_mass_mₑ": 26, "hole_masses_by_direction_mₑ": {"along b": 14, "at 20° from a": 27, "at 20° from the normal to the ab plane": "over 50"}, "hole_density_of_states_mass_mₑ": 11, "effective_density_of_valence_states_at_300_K_per_cm3": 9.3e+20, "valence_top_at": "Γ", "distance_to_the_next_valence_band_eV": 0.43}, "structure": {"cell": {"a": 6.698, "b": 14.141, "c": 7.087, "beta": 86.78}, "sites": [["Na", "4g", 0, 0.2484, 0], ["C", "4h", 0, 0.0907, 0.5], ["C", "4h", 0, 0.1929, 0.5], ["O", "4i", 0.3551, 0, 0.2473], ["O", "8j", 0.2537, 0.1326, 0.9742], ["N", "8j", 0.0239, 0.334, 0.589], ["N", "8j", 0.0412, 0.246, 0.6495], ["N", "8j", 0.0918, 0.046, 0.6383], ["H", "8j", 0.0843, 0.4436, 0.697], ["H", "8j", 0.2166, 0.1062, 0.8538], ["H", "8j", 0.2158, 0.4212, 0.9471]], "relaxed_in": "r²SCAN+rVV10", "starting_structure": "a calculated one from the Materials Cloud three-dimensional crystals database, as copied in the data set Massive Atomic Diversity"}, "ground_state": {"method": "r²SCAN+rVV10", "program": "dft", "energy_above_hull_meV_per_atom": 233, "magnetic_order": "none"}, "notes_on_the_results": {"notes": ["Electrons, whose edge lies at the zone-boundary point k = (0, 1, 0.5): 80 mₑ along b, 88 at 3° from a and 130 at 3° from the normal to the ab plane, with a harmonic mean of 95. Their density-of-states mass, with all bands and valleys, is 23.8 mₑ. At the edge's own wavevector, the next band lies 0.71 eV higher. Among the states within 0.1 eV of the edge, that vertical distance falls to about 0.70 eV.", "Holes, whose edge lies at Γ: 14.4 mₑ along b, 26.8 at 20° from a and 100 at 20° from the normal to the ab plane, with a harmonic mean of 25.7. Their density-of-states mass, with all bands and valleys, is 11.2 mₑ. At the edge's own wavevector, the next band lies 0.60 eV lower. Among the states within 0.1 eV of the edge, that vertical distance falls to about 0.43 eV."], "on_the_method": {"known_error": "We have no test on bands as narrow as its electrons' and holes', whose masses depend strongly on the functional, and whose real carriers often hop as small polarons."}}, "run_times": {"this_property": ["r²SCAN+rVV10 single point with band energies, 4 runs (36 atoms, 36 k-points): from 9 s (bands at 48 k-points) to 22 s (bands at 320 k-points) on 16 vCPUs (AMD EPYC), summing to 63 s.", "BoltzTraP2, band interpolation and Boltzmann transport (36 atoms, 3 bands, 76 irreducible k-points): 2 s on 4 vCPUs (AMD EPYC).", "Together these used 17 vCPU-minutes."]}}